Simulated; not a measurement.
{"formula": "SrLaSeS", "space_group": "R3m", "property": "plasma frequency and Fermi velocity", "method": {"name": "r²SCAN+rVV10", "program": "The DFT code and BoltzTraP2 26.3.1", "known_error": "In our tests on 28 metals, its plasma frequencies missed the measured ones by 13% in the median and were mostly too high, most of all in the magnets Fe and FeSn, at 1.7 and 2.6 times the measured."}, "notes": ["BoltzTraP2 interpolated the bands from 213 irreducible k-points. The sums over the Fermi surface are at 300 K, without spin–orbit coupling. The plasma frequency is Drude's, unscreened. All electrons are taken to have one mean free path λ, which isn't calculated. Correlations that make electrons heavier are left out."], "values": {"plasma_frequency_eV": 3.69, "rms_fermi_velocity_1e5_m_per_s": 5.77, "resistivity_times_mean_free_path_1e-16_ohm_m2": 21.8, "lowest_plasma_frequency_eV": 3.37, "highest_plasma_frequency_eV": 3.84, "resistivity_times_mean_free_path_along_best_axis_1e-16_ohm_m2": 20.5, "resistivity_times_mean_free_path_along_worst_axis_1e-16_ohm_m2": 24.7}, "structure": {"cell": {"a": 4.238, "c": 21.191}, "sites": [["Sr", "3a", 0, 0, 0], ["La", "3a", 0, 0, 0.4929], ["Se", "3a", 0, 0, 0.2454], ["S", "3a", 0, 0, 0.7475]], "relaxed_in": "r²SCAN+rVV10", "starting_structure": "a calculated one from the Alexandria database"}, "ground_state": {"method": "r²SCAN+rVV10", "program": "dft", "energy_above_hull_meV_per_atom": 76, "magnetic_order": "none"}, "notes_on_the_results": {"notes": ["The plasma frequency is 3.84 eV in the ab plane and 3.37 along c, with a root mean square of 3.69. On their own k-mesh, these sums have 0.43 states per eV and atom at the Fermi level.", "The resistivity times λ is 20.5 × 10⁻¹⁶ Ω m² in the ab plane and 24.7 along c, with a harmonic mean of 21.8."]}, "run_times": {"this_property": ["r²SCAN+rVV10 single point with band energies, 2 runs (4 atoms, 500 k-points): 14 s (bands at 213 k-points) and 17 s (bands at 98 k-points) on 4 vCPUs (AMD EPYC).", "r²SCAN+rVV10 single point with band energies (4 atoms, 500 k-points, bands at 320 k-points): 15 s on 16 vCPUs (Intel Xeon).", "BoltzTraP2, band interpolation and Boltzmann transport, 2 runs (4 atoms, 2 bands): 3 s (213 irreducible k-points) and 5 s (98 irreducible k-points) on 4 vCPUs (Intel Xeon).", "Together these used 6.6 vCPU-minutes."]}}